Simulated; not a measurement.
{"formula": "La4Sb2O", "space_group": "P2_1/m", "property": "magnetic ground state among collinear orders", "method": {"name": "r²SCAN+rVV10", "program": "dft", "known_error": "On metals with no moment on V to Ni or in an f shell in our tests, it told rightly whether a magnet has a net moment or is an antiferromagnet in 4 of 7, gave moments to 7 of 18 that have no magnetic order, and made weak magnets' moments several times too large. Its competing phases and elements may have used any of our builds. Put on one zero, their energies agreed within 0.13 meV per atom in nine of ten, but about one magnetic run in fifty ended in another state."}, "notes": ["The moments are spins alone, and a site's is that within a sphere whose radius is about 0.4 of its atom's shortest bond.", "A label such as La1 counts that element's sites, in the structure's order.", "The values leave out spin–orbit coupling."], "caution": "Some of these results are doubtful; see the notes after them.", "structure": {"cell": {"a": 7.41, "b": 6.721, "c": 8.864, "beta": 106.78}, "sites": [["La", "2e", 0.0962, 0.25, 0.3727], ["La", "2e", 0.1246, 0.25, 0.9293], ["La", "4f", 0.4952, 0.0159, 0.7325], ["Sb", "2e", 0.7447, 0.25, 0.0574], ["Sb", "2e", 0.7876, 0.25, 0.5725], ["O", "2e", 0.2944, 0.25, 0.1981]], "relaxed_in": "r²SCAN+rVV10", "starting_structure": "a calculated one from the Alexandria database"}, "values": {"magnetic_order": "antiferromagnetic", "kind_of_order_is_decided_in_this_method": true, "net_moment_μB_per_formula_unit": 0.0, "site_moments_μB": {"La1": [0.09, -0.09], "La2": [0.1, -0.1], "La3": [0.06, -0.06]}, "list_of_orders": [{"order": "the ground state's order", "energy_meV_per_magnetic_atom": -9.0}, {"order": "parallel spins", "energy_meV_per_magnetic_atom": 0}, {"order": "no moments", "energy_meV_per_magnetic_atom": 11.1}]}, "ground_state": {"method": "r²SCAN+rVV10", "program": "dft", "energy_above_hull_meV_per_atom": 102}, "notes_on_the_results": {"notes": ["By their coarse meshes of k-points, the list's energies can be several meV off.", "Spins are parallel out to 3.57 Å, and opposed in all of the La1–La3 pairs at 3.85 Å and in all of the La2–La3 pairs at 3.90 Å. DFT often gives a metal weak moments that the real one lacks, so this one's may not be real.", "This is the lowest state found from seven collinear starts. The list's distances and energies, per La, are from rougher runs with fewer k-points, on the structure relaxed from parallel spins. With the two compared states relaxed and with the full k-points, this state lies 12.5 meV per La below parallel spins. Most of the moment lies outside the spheres of the atoms that count as magnetic, so these energies aren't couplings between those atoms' spins."]}}